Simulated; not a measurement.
{"material": "Zr₃Cu₄Si₂ on InAlP₂(110)", "family": "metallic compounds on III–V and II–VI semiconductors", "design": {"semiconductor": "InAlP2", "face": "(110)", "contact": "Zr3Cu4Si2"}, "name": "Zr₃Cu₄Si₂ on InAlP₂(110)", "semiconductor": "InAlP2", "semiconductor_face": "(110)", "contact": "Zr3Cu4Si2", "contact_structure": "relaxed from COD 1539121", "contact_space_group": "P-62m", "spin": "none, so any magnetic order is left out", "terminating_element": null, "segregated_element": null, "method": "Periodic cells of alternating semiconductor and contact, each with two interfaces and its own orientation of the contact, which takes the strain. The learned potential PET-MAD chose each cell's endings and arrangement. Our DFT code then relaxed all but the semiconductor's middle in r²SCAN (PAW, 480 eV). A barrier joins r²SCAN's Fermi level to the bulk's HSE06 band edges through the electrostatic potential in that middle, with spin–orbit coupling in the valence edge. It and the interface energy are means of the cell's two interfaces. The interface energy is against the bulk semiconductor and the strained contact, whose strain energy is the learned potential's, at the chemical potentials given, which are in the middle of any range that is left free, and against the pure element for any added atoms. That with no reservoir has each cell at the potentials that favour it least, of those that the two crystals allow with the difference between the two mixed elements held as given. A relaxation has settled once its forces are under 0.12 eV/Å and the next step promises under 0.03 eV, or once they are under 0.35 eV/Å and two steps have gained under 0.03 eV.", "check_against_measurements": {"summary": "This method failed its comparison with measurements on such contacts. Against 47 published barriers of cleanly laid contacts on III–V crystals, nearly all pure metals and two on an antimony-covered face, it was 0.30 eV off (root mean square), and 0.19 eV too low on average. The difference between two contacts on one crystal was 0.22 eV off, which is worse than the 0.17 eV of predicting none, though the difference between two semiconductors under one metal did beat that. These compounds, the ordered alloys and interface energies are unchecked. So these values are this method's, and aren't known to be a real contact's.", "properties": {}}, "notes": ["with one cell, the barrier is that of the arrangement found, and another search could give a different one", "every interface is clean and at 0 K; the search lets the outer 3 to 4 Å of each crystal mix, which for a reactive metal can take up most or all of the contact, as that may be only 11 Å thick", "the search is short and can miss the lowest arrangement, and the barriers have no image lowering or band bending", "the k-mesh is shifted to leave out the zone's centre, so states at a band's very edge aren't sampled; a negative barrier means that the Fermi level lies in the band, and its size is rough", "VASP supplied the band edges' small steps from the k-mesh to the true extrema, and the spin–orbit shift", "the two mixed elements' chemical potentials differ as the energies of formation of InP and AlP do, or as nearly as the contact allows", "InAlP₂ is an ordered crystal, which stands for the alloy with equal parts"], "electron_barrier_eV": 1.01, "hole_barrier_eV": 1.22, "hse06_band_gap_eV": 2.23, "interface_energy_J_per_m2": 0.37, "interface_energy_with_no_reservoir_J_per_m2": 0.82, "values_are": "means over the cells", "cells_without_a_result": 0, "barrier_standard_error_eV": 0.14, "barrier_standard_error_is": "from the 0.14 eV by which such a contact's cells usually scatter", "chemical_potentials_against_the_elements_eV": {"In": -0.36, "Al": -1.1, "P": -0.36, "Zr": -0.57, "Cu": -0.42, "Si": -0.85}, "cells": [{"contact_face": "(11-20)", "contact_strains_percent": [3.8, 0.6], "area_angstrom2": 91.3, "formula": "Al24Cu28In26P53Si12Zr23", "electron_barrier_eV": 1.01, "hole_barrier_eV": 1.22, "interface_energy_J_per_m2": 0.37, "rough_electron_barriers_at_the_semiconductors_upper_and_lower_faces_from_the_field_in_its_middle_eV": [0.93, 1.09], "k_mesh": [4, 2, 1], "largest_force_eV_per_angstrom": 0.083, "relaxation_settled": true, "thickest_mixed_layer_angstrom": 1.3, "contact_atoms": 63, "contact_atoms_over_3.6_angstrom_from_the_semiconductors": 30, "structure_from_the_learned_potential": {"lattice_angstrom": [[8.024, 0.0, 0.0], [0.0, 11.384, 0.0], [0.014, -4.851, 36.729]], "species": ["Cu", "Cu", "Cu", "Cu", "Si", "Si", "Si", "Si", "Cu", "Cu", "Zr", "Zr", "P", "Zr", "Zr", "Zr", "Zr", "Cu", "Cu", "Cu", "Cu", "P", "In", "In", "P", "P", "In", "In", "P", "Al", "P", "P", "Al", "Al", "Al", "P", "P", "In", "In", "In", "In", "P", "P", "P", "P", "Al", "P", "Al", "P", "Al", "P", "Al", "P", "In", "In", "In", "In", "P", "P", "P", "P", "Al", "P", "Al", "P", "Al", "P", "Al", "P", "In", "In", "In", "In", "P", "P", "P", "P", "Al", "P", "Al", "P", "Al", "P", "Al", "P", "In", "In", "In", "In", "P", "P", "P", "P", "Al", "P", "Al", "P", "Al", "P", "Al", "P", "P", "P", "P", "P", "In", "In", "In", "In", "Al", "Al", "Al", "Al", "P", "P", "P", "P", "P", "P", "Cu", "P", "P", "Zr", "In", "In", "Zr", "Zr", "Zr", "Zr", "Cu", "Cu", "Cu", "Cu", "Cu", "Si", "Si", "Cu", "Si", "Si", "Cu", "Zr", "Zr", "Zr", "Zr", "Zr", "Zr", "Cu", "Cu", "Cu", "Cu", "Cu", "Cu", "Si", "Si", "Si", "Si", "Cu", "Cu", "Zr", "Zr", "Zr", "Zr", "Zr", "Zr", "Cu", "Cu"], "cartesian_positions_angstrom": [[0.016, 6.071, -16.351], [4.029, 6.178, -16.322], [0.012, 9.046, -16.35], [4.027, 8.964, -16.263], [0.011, 11.403, -15.67], [4.023, 11.321, -15.628], [4.023, 3.873, -15.608], [0.014, 3.74, -15.564], [2.099, 7.561, -15.534], [5.965, 7.564, -15.531], [5.973, 1.88, -15.173], [2.077, 1.879, -15.17], [0.021, 7.516, -14.536], [1.939, 9.992, -14.188], [6.107, 9.997, -14.187], [6.235, 5.204, -14.031], [1.809, 5.212, -14.027], [4.029, 7.204, -13.95], [0.012, 0.642, -13.443], [4.02, 3.214, -13.397], [4.027, 0.723, -13.41], [4.023, 5.303, -12.452], [6.38, 2.416, -12.312], [1.653, 2.418, -12.313], [4.025, 10.151, -12.253], [0.013, 10.105, -12.169], [5.972, 8.042, -12.103], [2.076, 8.045, -12.1], [0.008, 4.663, -12.084], [4.018, 11.378, -10.16], [6.044, 1.277, -10.072], [1.994, 1.278, -10.074], [0.007, 11.327, -10.086], [4.019, 5.726, -10.051], [0.006, 5.658, -9.956], [6.042, 6.972, -9.869], [1.997, 6.97, -9.869], [2.018, 2.811, -8.055], [6.014, 2.812, -8.054], [6.01, 8.616, -7.958], [2.02, 8.615, -7.958], [4.015, 10.152, -8.069], [4.017, 4.378, -8.066], [0.004, 10.114, -8.023], [0.005, 4.352, -7.989], [0.0, 0.0, -6.018], [6.018, 6.986, -6.018], [0.0, 5.692, -6.018], [6.018, 1.294, -6.018], [4.012, 0.0, -6.018], [2.006, 6.986, -6.018], [4.012, 5.692, -6.018], [2.006, 1.294, -6.018], [6.018, 8.538, -4.012], [6.018, 2.846, -4.012], [2.006, 8.538, -4.012], [2.006, 2.846, -4.012], [0.0, 10.09, -4.012], [0.0, 4.398, -4.012], [4.012, 10.09, -4.012], [4.012, 4.398, -4.012], [0.0, 0.0, -2.006], [6.018, 6.986, -2.006], [0.0, 5.692, -2.006], [6.018, 1.294, -2.006], [4.012, 0.0, -2.006], [2.006, 6.986, -2.006], [4.012, 5.692, -2.006], [2.006, 1.294, -2.006], [6.018, 8.538, 0.0], [6.018, 2.846, 0.0], [2.006, 8.538, 0.0], [2.006, 2.846, 0.0], [0.0, 10.09, 0.0], [0.0, 4.398, 0.0], [4.012, 10.09, 0.0], [4.012, 4.398, 0.0], [0.0, 0.0, 2.006], [6.018, 6.986, 2.006], [0.0, 5.692, 2.006], [6.018, 1.294, 2.006], [4.012, 0.0, 2.006], [2.006, 6.986, 2.006], [4.012, 5.692, 2.006], [2.006, 1.294, 2.006], [6.018, 8.538, 4.012], [6.018, 2.846, 4.012], [2.006, 8.538, 4.012], [2.006, 2.846, 4.012], [0.0, 10.09, 4.012], [0.0, 4.398, 4.012], [4.012, 10.09, 4.012], [4.012, 4.398, 4.012], [0.0, 0.0, 6.018], [6.018, 6.986, 6.018], [0.0, 5.692, 6.018], [6.018, 1.294, 6.018], [4.012, 0.0, 6.018], [2.006, 6.986, 6.018], [4.012, 5.692, 6.018], [2.006, 1.294, 6.018], [8.0, 10.005, 7.921], [4.007, 10.035, 7.957], [0.021, 4.362, 7.992], [4.008, 4.391, 7.992], [6.011, 2.872, 8.017], [2.031, 2.825, 8.071], [2.003, 8.49, 8.088], [5.99, 8.456, 8.148], [8.018, 11.472, 9.733], [3.977, 11.372, 9.892], [7.994, 5.678, 9.953], [4.043, 5.713, 9.949], [5.984, 1.295, 10.03], [2.002, 1.314, 10.163], [2.002, 6.942, 10.182], [6.027, 6.951, 10.273], [0.165, 10.247, 11.648], [4.046, 9.833, 11.622], [2.05, 8.582, 11.771], [3.96, 4.294, 11.874], [0.011, 4.28, 11.906], [2.006, 2.76, 12.391], [6.017, 2.468, 12.372], [7.671, 8.136, 12.852], [5.976, 5.74, 12.835], [1.996, 5.958, 12.881], [5.987, 10.835, 13.016], [2.168, 11.004, 13.056], [4.0, 8.441, 13.423], [4.041, 1.344, 14.267], [3.98, 4.148, 14.25], [0.067, 4.136, 14.27], [0.055, 1.344, 14.294], [4.038, 6.533, 14.786], [0.021, 10.307, 14.918], [6.044, 2.733, 14.922], [0.007, 6.433, 14.931], [4.056, 10.281, 14.973], [2.039, 2.699, 15.0], [1.978, 8.407, 15.379], [6.059, 8.398, 15.44], [6.048, 0.325, 16.225], [2.037, 0.342, 16.206], [6.003, 5.094, 16.166], [2.064, 5.091, 16.162], [0.008, 2.74, 16.468], [4.059, 2.728, 16.47], [0.023, 9.832, 17.275], [4.04, 9.829, 17.291], [0.03, 6.988, 17.264], [4.034, 7.005, 17.195], [0.025, 4.608, 18.004], [4.034, 4.586, 18.043], [0.028, 0.851, 18.023], [4.039, 0.854, 18.044], [6.044, 8.425, 18.057], [2.032, 8.426, 18.017], [6.05, 2.728, 18.546], [2.028, 2.728, 18.542], [6.028, 6.047, 19.271], [2.044, 6.055, 19.271], [6.046, 10.796, 19.326], [2.034, 10.791, 19.321], [0.033, 8.424, 19.524], [4.032, 8.428, 19.514]]}, "structure_relaxed_in_r2scan": {"lattice_angstrom": [[8.024, 0.0, 0.0], [0.0, 11.384, 0.0], [0.012, -4.886, 36.751]], "species": ["Cu", "Cu", "Cu", "Cu", "Si", "Si", "Si", "Si", "Cu", "Cu", "Zr", "Zr", "P", "Zr", "Zr", "Zr", "Zr", "Cu", "Cu", "Cu", "Cu", "P", "In", "In", "P", "P", "In", "In", "P", "Al", "P", "P", "Al", "Al", "Al", "P", "P", "In", "In", "In", "In", "P", "P", "P", "P", "Al", "P", "Al", "P", "Al", "P", "Al", "P", "In", "In", "In", "In", "P", "P", "P", "P", "Al", "P", "Al", "P", "Al", "P", "Al", "P", "In", "In", "In", "In", "P", "P", "P", "P", "Al", "P", "Al", "P", "Al", "P", "Al", "P", "In", "In", "In", "In", "P", "P", "P", "P", "Al", "P", "Al", "P", "Al", "P", "Al", "P", "P", "P", "P", "P", "In", "In", "In", "In", "Al", "Al", "Al", "Al", "P", "P", "P", "P", "P", "P", "Cu", "P", "P", "Zr", "In", "In", "Zr", "Zr", "Zr", "Zr", "Cu", "Cu", "Cu", "Cu", "Cu", "Si", "Si", "Cu", "Si", "Si", "Cu", "Zr", "Zr", "Zr", "Zr", "Zr", "Zr", "Cu", "Cu", "Cu", "Cu", "Cu", "Cu", "Si", "Si", "Si", "Si", "Cu", "Cu", "Zr", "Zr", "Zr", "Zr", "Zr", "Zr", "Cu", "Cu"], "cartesian_positions_angstrom": [[0.017, 6.077, -16.333], [4.023, 6.189, -16.31], [0.019, 9.108, -16.395], [4.021, 8.982, -16.284], [0.013, 11.458, -15.702], [4.024, 11.322, -15.621], [4.02, 3.88, -15.606], [0.014, 3.727, -15.539], [2.071, 7.563, -15.511], [5.978, 7.558, -15.52], [5.964, 1.899, -15.19], [2.085, 1.896, -15.182], [0.009, 7.596, -14.595], [1.904, 10.033, -14.253], [6.15, 10.023, -14.261], [6.207, 5.151, -14.047], [1.842, 5.15, -14.046], [4.026, 7.177, -13.962], [0.009, 0.578, -13.438], [4.023, 3.211, -13.375], [4.03, 0.651, -13.398], [4.023, 5.284, -12.429], [6.377, 2.367, -12.313], [1.665, 2.37, -12.31], [4.021, 10.118, -12.211], [0.011, 10.048, -12.156], [5.943, 8.109, -12.098], [2.1, 8.105, -12.102], [0.01, 4.656, -12.119], [4.018, 11.37, -10.131], [6.044, 1.261, -10.054], [1.993, 1.261, -10.053], [0.007, 11.306, -10.071], [4.02, 5.742, -10.05], [0.008, 5.653, -9.99], [6.046, 6.975, -9.893], [1.994, 6.975, -9.895], [2.015, 2.818, -8.051], [6.017, 2.818, -8.051], [6.013, 8.6, -7.969], [2.018, 8.599, -7.97], [4.016, 10.135, -8.051], [4.016, 4.379, -8.068], [0.004, 10.101, -8.007], [0.004, 4.357, -7.998], [0.0, 0.0, -6.018], [6.018, 6.986, -6.018], [0.0, 5.692, -6.018], [6.018, 1.294, -6.018], [4.012, 0.0, -6.018], [2.006, 6.986, -6.018], [4.012, 5.692, -6.018], [2.006, 1.294, -6.018], [6.018, 8.538, -4.012], [6.018, 2.846, -4.012], [2.006, 8.538, -4.012], [2.006, 2.846, -4.012], [0.0, 10.09, -4.012], [0.0, 4.398, -4.012], [4.012, 10.09, -4.012], [4.012, 4.398, -4.012], [0.0, 0.0, -2.006], [6.018, 6.986, -2.006], [0.0, 5.692, -2.006], [6.018, 1.294, -2.006], [4.012, 0.0, -2.006], [2.006, 6.986, -2.006], [4.012, 5.692, -2.006], [2.006, 1.294, -2.006], [6.018, 8.538, 0.0], [6.018, 2.846, 0.0], [2.006, 8.538, 0.0], [2.006, 2.846, 0.0], [0.0, 10.09, 0.0], [0.0, 4.398, 0.0], [4.012, 10.09, 0.0], [4.012, 4.398, 0.0], [0.0, 0.0, 2.006], [6.018, 6.986, 2.006], [0.0, 5.692, 2.006], [6.018, 1.294, 2.006], [4.012, 0.0, 2.006], [2.006, 6.986, 2.006], [4.012, 5.692, 2.006], [2.006, 1.294, 2.006], [6.018, 8.538, 4.012], [6.018, 2.846, 4.012], [2.006, 8.538, 4.012], [2.006, 2.846, 4.012], [0.0, 10.09, 4.012], [0.0, 4.398, 4.012], [4.012, 10.09, 4.012], [4.012, 4.398, 4.012], [0.0, 0.0, 6.018], [6.018, 6.986, 6.018], [0.0, 5.692, 6.018], [6.018, 1.294, 6.018], [4.012, 0.0, 6.018], [2.006, 6.986, 6.018], [4.012, 5.692, 6.018], [2.006, 1.294, 6.018], [8.013, 10.012, 7.927], [4.016, 10.022, 7.945], [0.016, 4.363, 7.988], [4.005, 4.39, 7.984], [6.006, 2.867, 8.026], [2.028, 2.826, 8.063], [2.009, 8.486, 8.092], [6.009, 8.459, 8.145], [8.014, 11.481, 9.746], [4.005, 11.367, 9.874], [7.996, 5.658, 9.963], [4.046, 5.701, 9.948], [5.988, 1.311, 10.039], [2.022, 1.3, 10.132], [1.999, 6.93, 10.174], [6.031, 6.955, 10.258], [0.139, 10.246, 11.664], [4.014, 9.822, 11.614], [2.045, 8.571, 11.754], [3.992, 4.315, 11.904], [-0.0, 4.272, 11.933], [2.019, 2.798, 12.337], [5.973, 2.423, 12.418], [7.758, 8.19, 13.008], [6.006, 5.799, 12.805], [2.012, 5.961, 12.92], [5.953, 10.794, 12.994], [2.179, 11.018, 13.033], [4.011, 8.446, 13.434], [4.037, 1.35, 14.198], [4.008, 4.126, 14.266], [0.048, 4.1, 14.283], [0.047, 1.331, 14.268], [4.039, 6.529, 14.789], [0.006, 10.351, 14.951], [6.048, 2.729, 14.955], [0.017, 6.398, 14.959], [4.058, 10.32, 14.99], [2.041, 2.678, 14.963], [1.976, 8.425, 15.412], [6.058, 8.41, 15.482], [6.04, 0.345, 16.256], [2.032, 0.344, 16.244], [6.003, 5.082, 16.157], [2.073, 5.077, 16.157], [0.027, 2.724, 16.487], [4.047, 2.713, 16.491], [0.019, 9.832, 17.285], [4.045, 9.848, 17.307], [0.026, 6.993, 17.271], [4.032, 6.998, 17.213], [0.028, 4.622, 17.99], [4.031, 4.572, 18.046], [0.025, 0.841, 18.039], [4.034, 0.873, 18.081], [6.046, 8.442, 18.087], [2.03, 8.445, 18.035], [6.063, 2.742, 18.576], [2.007, 2.738, 18.579], [6.009, 6.062, 19.262], [2.058, 6.072, 19.255], [6.048, 10.802, 19.35], [2.021, 10.791, 19.338], [0.036, 8.452, 19.536], [4.027, 8.407, 19.519]]}}], "notes_on_the_results": {"notes": ["the search could add or remove atoms at the chemical potentials given, as if from a reservoir, and the interface energy includes what that gained; had the two crystals been their only source, with pure elements left over or the alloy's proportions shifted, the same cells would give 0.82 J/m², or less if those elements reacted in turn"]}, "run_times": ["structure search with the learned potential PET-MAD (166 atoms): 904 s on 16 vCPUs (AMD EPYC).", "r²SCAN relaxation in our DFT code (166 atoms): 195 s on 16 vCPUs (Intel Xeon).", "r²SCAN single point in our DFT code (166 atoms): 579 s on 16 vCPUs (AMD EPYC)."]}